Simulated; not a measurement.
{"formula": "BiVO4", "space_group": "C2/c", "property": "band gap", "method": {"name": "HSE06, without phonons or spin–orbit coupling, but for the values that name the coupling", "program": "dft"}, "notes": ["HSE06's band edges were sought on its k-mesh, at points where the ground state's bands lie at or near their edges, and where its own levels pointed to a narrower gap. So a place that symmetry doesn't fix is usually taken from those bands, and is only rough.", "The change that spin–orbit coupling makes to the gap is from HSE06 made self-consistent with it.", "Coordinates of k are in the reciprocal axes of the conventional cell.", "The remaining notes are on the crystal's structure and ground state.", "A crystal with this formula and space group has been made, but this one began from another, predicted structure, and needn't have the same arrangement of atoms."], "values": {"band_gap_eV": 4.52, "gap_type": "direct", "valence_top_at": "near k = (0.52, 0, 0.1)", "conduction_bottom_at": "near k = (0.52, 0, 0.1)", "least_direct_gap_eV": 4.52, "band_gap_with_spin_orbit_eV": 4.03, "gap_type_with_spin_orbit": "indirect", "least_direct_gap_with_spin_orbit_eV": 4.06}, "structure": {"cell": {"a": 5.708, "b": 11.571, "c": 5.821, "beta": 108.6}, "sites": [["Bi", "4e", 0, 0.1027, 0.25], ["V", "4e", 0, 0.3871, 0.25], ["O", "8f", 0.0102, 0.3018, 0.4808], ["O", "8f", 0.2235, 0.0297, 0.6402]], "relaxed_in": "r²SCAN", "starting_structure": "a calculated one from the Materials Project"}, "ground_state": {"method": "r²SCAN", "program": "dft", "energy_above_hull_meV_per_atom": 76, "band_gap_eV": 3.57, "band_gap_with_spin_orbit_eV": 3.23, "magnetic_order": "none"}, "notes_on_the_results": {"notes": ["The remaining notes are on the crystal's structure and ground state.", "The crystal lies 76 meV per atom above another structure of this formula, one from the Materials Project in space group I4_1/a."], "on_the_method": {"known_error": "In our tests on 35 oxides of early transition metals to which it gave over 4 eV, HSE06's gap was always wider than the measured one, mostly an edge of absorption, by 1.0 eV on average."}}, "run_times": {"this_property": ["HSE06 single point with band energies, 2 runs (12 atoms): 11 s (3×3×3 k-mesh, bands at 4 k-points) and 15 s (36 k-points, bands at 6 k-points) on 16 vCPUs (AMD EPYC).", "HSE06+SOC single point with band energies (12 atoms, 3×3×3 k-mesh, bands at 4 k-points): 77 s on 16 vCPUs (AMD EPYC).", "Together these used 27 vCPU-minutes."]}}